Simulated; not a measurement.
{"formula": "La2O3", "space_group": "P-3m1", "property": "Raman spectrum", "method": {"name": "harmonic modes at Γ, from force constants, Born charges and Raman tensors by perturbation theory in r²SCAN, with Placzek's formula for a powder's areas at 532 nm and 300 K, off resonance", "program": "The DFT code, with our own scripts for the modes, their symmetries and their areas", "known_error": "In our tests on 40 insulators, half of 110 measured Raman lines were met within 1.4%, and nine in ten within 7%; the line of largest area was the one that is measured strongest in 8 of 10 crystals (whose spectra we took from memory), and no efficiency was set against a measured one."}, "notes": ["Strongest means of largest area. Widths aren't calculated, and a narrow line may stand taller.", "The remaining notes are on the crystal's structure and ground state.", "The gap in r²SCAN is typically 20 to 30% too narrow, by our tests."], "structure": {"cell": {"a": 3.935, "c": 6.126}, "sites": [["La", "2d", "1/3", "2/3", 0.2461], ["O", "1a", 0, 0, 0], ["O", "2d", "1/3", "2/3", 0.6461]], "relaxed_in": "r²SCAN", "starting_structure": "a calculated one from the Materials Project"}, "values": {"lines_allowed_by_symmetry": 4, "strongest_line_cm-1": 391, "strongest_line_percent_of_area": 55, "strongest_line_efficiency_1e-9_per_cm_per_sr": 280, "total_efficiency_1e-9_per_cm_per_sr": 510, "lines": [{"frequency_cm-1": 102, "symmetry": "Eg", "area_percent_of_strongest": 24, "kinetic_energy_and_motion": "La 98%"}, {"frequency_cm-1": 189, "symmetry": "A1g", "area_percent_of_strongest": 14, "kinetic_energy_and_motion": "La 94%"}, {"frequency_cm-1": 391, "symmetry": "Eg", "area_percent_of_strongest": 100, "kinetic_energy_and_motion": "O 98%"}, {"frequency_cm-1": 392, "symmetry": "A1g", "area_percent_of_strongest": 43, "kinetic_energy_and_motion": "O 94%"}], "optical_modes_by_where_symmetry_allows_them": {"Raman": "2A1g + 2Eg", "infrared": "2A2u + 2Eu"}, "mean_electronic_permittivity": 4.45}, "measured": ["Measured: electronic permittivity 4 (refractive index squared).", "Measured: electronic permittivity 4 (from refractive index squared)."], "ground_state": {"method": "r²SCAN", "program": "dft", "energy_above_hull_meV_per_atom": 0, "magnetic_order": "none"}, "notes_on_the_results": {"notes": ["A separate calculation of its harmonic spectrum, by frozen waves, found no imaginary mode at its own wavevectors."]}, "run_times": {"this_property": ["r²SCAN DFPT Γ-point phonons, permittivity and Born charges with their ground state (5 atoms, 144 k-points): 1.7 min on 4 vCPUs (AMD EPYC).", "r²SCAN DFPT Raman tensors and χ⁽²⁾ with their ground state (5 atoms, 48 k-points, 144-point k-mesh for the field's response in a reduced basis): 73 s on 16 vCPUs (AMD EPYC).", "Together these used 26 vCPU-minutes."]}}